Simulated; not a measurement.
{"material": "amorphous SiO₂/largely crystalline HfO₂ with an oxide layer of 50% Dy and 50% Nb", "family": "dipole layers between amorphous silica and largely crystalline hafnia", "design": {"dopant": "Dy", "codopant": "Nb", "share": 50}, "added_cations_1e14_per_cm2": {"Dy": 3.63, "Nb": 3.63}, "method": "Learned potentials made this structure. NEP89 quenched the two films, and PET-MAD relaxed them, and then, with every mass set to 25 u, melted the middle of the stack at 5000 K, held it at 3200 K for 4.5 ps, cooled it to 1400 K in 9 ps and then to 100 K, and relaxed it. r²SCAN in our DFT code at 500 eV (PAW, Γ point, dipole correction) then relaxed it for up to 12 steps, towards 0.12 eV/Å. Atoms tagged 0 stayed where the potentials put them, and those tagged 2 moved as one body. The undoped stacks' and crystalline oxides' values were calculated beforehand in our DFT code, with the same PAW files. A threshold shift is the vacuum step of a blank, which is the same stack with a layer of HfO₂, less this stack's. The learned potential is poor for open 4f shells, so it melted Y in place of Dy, and only the DFT relaxation tells the two apart. There Dy is trivalent, with its 4f electrons held in the core, so their levels are left out of the gap.", "check_against_measurements": "This method missed its check: for six elements, differences between mean shifts were 0.32 V off, where 0.25 was allowed and predicting no change gives 0.44. That supports a large change's direction, and not its size. The other quantities are unchecked. Measured with Dy alone, in other stacks: about −0.25 V from a 1 nm cap, of which an unknown share reached the interface (Van Elshocht et al., Journal of Vacuum Science and Technology B 27, 209, 2009). No measured shift was compared for Nb.", "limits": "There is no silicon channel, gate metal or fixed charge, and the layer was put at the interface by hand. The potentials have no explicit long-range electrostatics. PET-MAD's energies favour large dipoles more than r²SCAN's do, so it probably exaggerates differences between layers. The slab's free faces can set its gap. The melt's height is fixed by an assumed volume for each oxide, which the added thickness mostly repeats.", "note": "This is one small glass. Its step scatters from glass to glass by 0.6 to 1.2 V, depending on the layer, so only the mean of many is a prediction. A state's shares are as our DFT code divides it among the atoms, and another division would give other shares.", "caution": "Some of these results are doubtful; see the notes after them.", "zero_of_the_shifts": "The blank only adds HfO₂ to HfO₂, which should shift nothing, yet its vacuum step lies 0.26 ± 0.05 V from that of the stack with no layer, for an unknown cause. So the zero of these shifts is unsure by about that much, and those from the blank were mostly more negative than the measured ones.", "threshold_shift_of_all_cells_V": {"mean": -0.308, "standard_error": 0.074, "cells": 126, "mean_from_the_stack_with_no_layer": -0.041}, "r2SCAN": {"vacuum_step_hafnia_less_silica_eV": 0.245, "slab_gap_eV": 3.098, "highest_filled_state_shares": {"Si": 0.0, "O": 0.94, "Hf": 0.06, "Nb": 0.0, "Dy": 0.0}, "lowest_empty_state_shares": {"Si": 0.01, "O": 0.35, "Hf": 0.02, "Nb": 0.6, "Dy": 0.02}, "threshold_shift_V": -1.406, "largest_force_left_eV_per_angstrom": 0.288, "dopants": {"Dy": {"effective_coordination_number": 5.61, "oxygen_bond_angstrom": 2.274, "share_of_its_oxygens_on_Si": 0.14, "share_of_its_oxygens_on_Hf": 0.68}, "Nb": {"effective_coordination_number": 4.41, "oxygen_bond_angstrom": 1.913, "share_of_its_oxygens_on_Si": 0.05, "share_of_its_oxygens_on_Hf": 0.68}}, "Si_O_Si_bridges": 47, "oxygens_on_one_Si": 2, "O_O_bonds": 0}, "structure_from_the_learned_potentials": {"cell_angstrom": [10.5, 10.5, 30.0], "elements": "Si Si O O Si O Si O Si Si O O O O O O Si O O Si O O Si O O O O O Si O O O O Si O O Si Si O O Si O Si Si O O Si Si O O O O O O Si O O O O O O O Si O O Si O Si Si O O Si O O O O O O Hf O Hf O O O Hf O O O O O O O Hf O O Hf O O O Hf O Hf Hf Hf Hf O Hf O Hf Hf O Hf O O O O O Hf O O Hf Hf O O Hf Hf O O O O O O O O O Hf Hf O O O Hf O Hf Hf Nb Dy O O O Nb O Dy Nb O Dy O O O O O O O O O Dy O Nb O", "tags": "010100001110000111011110010011111110011000011100010101100011100111101110222111122111211111221222111121221221211221212112212121111211122211211112111111111111111111111111", "positions_angstrom": [[4.026, 0.804, 6.361], [8.151, 3.885, 11.986], [7.85, 9.579, 5.515], [7.631, 6.694, 10.149], [6.425, 9.243, 6.273], [7.815, 1.216, 8.729], [9.622, 6.257, 6.19], [5.628, 2.714, 9.008], [4.765, 7.939, 11.113], [2.828, 2.416, 11.101], [1.462, 5.477, 11.966], [0.784, 2.546, 5.67], [5.471, 4.987, 5.722], [0.204, 5.222, 5.49], [9.85, 6.064, 7.809], [5.274, 7.716, 9.575], [6.958, 2.163, 9.753], [1.743, 9.847, 9.665], [6.724, 6.075, 7.782], [6.295, 6.468, 9.27], [10.464, 4.449, 10.005], [3.686, 3.659, 10.525], [0.528, 4.181, 11.513], [9.876, 7.841, 5.843], [8.093, 5.905, 5.681], [4.529, 9.486, 11.519], [2.8, 4.302, 5.61], [1.184, 4.244, 7.683], [7.437, 6.841, 11.761], [6.39, 1.339, 11.027], [1.662, 6.2, 9.355], [2.33, 1.799, 9.696], [7.867, 10.479, 12.63], [4.687, 3.995, 9.307], [5.551, 5.193, 9.924], [3.598, 0.368, 7.895], [8.024, 10.09, 8.639], [1.88, 6.672, 10.892], [3.884, 9.793, 14.152], [4.524, 2.376, 6.205], [1.084, 0.961, 5.974], [5.212, 10.276, 5.889], [9.383, 9.387, 6.085], [8.667, 9.486, 11.628], [9.71, 3.945, 12.372], [3.569, 1.4, 12.168], [1.238, 4.073, 6.071], [2.177, 0.593, 8.683], [4.113, 4.438, 7.862], [0.362, 9.758, 14.653], [6.049, 7.687, 5.874], [3.38, 7.088, 11.319], [2.629, 0.649, 5.493], [8.035, 9.501, 10.132], [6.883, 1.253, 12.558], [6.734, 9.429, 7.875], [9.28, 9.691, 7.69], [1.032, 0.646, 7.561], [7.842, 3.36, 10.464], [1.457, 2.91, 11.784], [0.846, 7.868, 11.129], [10.432, 10.447, 5.392], [4.257, 4.004, 6.305], [7.572, 2.709, 12.998], [7.575, 5.343, 12.368], [1.091, 9.462, 11.102], [10.148, 10.094, 11.428], [0.467, 5.274, 8.703], [3.599, 10.26, 12.633], [8.51, 7.973, 12.218], [2.072, 9.824, 12.313], [6.55, 6.152, 6.188], [5.345, 10.002, 23.796], [7.811, 8.583, 22.454], [2.795, 10.126, 23.909], [10.346, 2.134, 15.97], [8.423, 5.767, 18.839], [0.053, 1.585, 21.83], [10.368, 5.546, 19.707], [10.318, 10.154, 23.952], [9.647, 1.58, 23.599], [9.165, 7.103, 16.522], [8.1, 0.581, 15.406], [9.704, 3.538, 19.692], [9.414, 4.917, 23.466], [7.727, 8.713, 18.374], [10.376, 7.785, 19.062], [0.097, 8.583, 21.933], [3.688, 6.834, 15.184], [0.255, 4.736, 21.811], [2.906, 6.784, 23.837], [7.835, 4.731, 22.282], [3.786, 5.01, 20.109], [0.41, 3.242, 23.746], [8.28, 6.609, 23.927], [6.566, 10.188, 22.226], [4.19, 6.845, 19.389], [0.464, 5.038, 17.551], [5.135, 5.314, 21.74], [8.74, 8.167, 20.19], [5.374, 1.527, 21.99], [4.12, 6.615, 17.177], [4.05, 8.466, 23.348], [1.74, 3.238, 22.22], [10.015, 0.221, 16.075], [2.562, 8.493, 21.933], [1.451, 10.189, 22.303], [3.771, 4.007, 13.175], [4.102, 1.28, 23.6], [10.046, 1.443, 19.772], [1.732, 6.3, 20.134], [9.472, 8.258, 23.504], [0.22, 6.669, 23.808], [3.525, 4.813, 18.021], [2.64, 5.031, 21.993], [8.903, 10.179, 20.355], [5.627, 1.97, 24.608], [5.15, 3.58, 17.365], [1.198, 1.938, 18.639], [8.497, 3.189, 24.308], [6.776, 6.558, 22.41], [7.647, 3.991, 19.313], [7.885, 1.099, 22.878], [2.819, 3.19, 20.341], [4.169, 5.167, 23.502], [2.699, 5.382, 14.282], [6.081, 5.757, 16.955], [7.79, 1.938, 19.824], [1.076, 6.805, 14.74], [3.326, 3.244, 23.671], [1.11, 9.881, 17.226], [3.827, 2.117, 17.914], [1.264, 4.359, 15.089], [5.398, 6.996, 23.784], [2.58, 1.375, 22.079], [1.533, 6.693, 22.239], [2.885, 1.315, 19.512], [5.115, 8.624, 21.698], [5.858, 4.522, 24.288], [2.45, 7.704, 17.339], [1.598, 8.784, 18.779], [6.223, 0.461, 17.48], [5.206, 8.523, 19.606], [6.687, 3.036, 23.368], [7.462, 0.348, 18.807], [6.109, 10.196, 15.441], [5.59, 4.07, 19.393], [9.371, 6.568, 21.217], [6.26, 10.221, 20.185], [10.374, 5.745, 15.89], [3.843, 4.144, 15.674], [1.791, 3.068, 16.782], [7.313, 7.29, 17.03], [9.222, 0.637, 18.036], [2.066, 8.754, 15.311], [3.533, 9.768, 19.306], [7.298, 3.339, 17.516], [1.236, 10.476, 20.176], [5.805, 2.609, 15.587], [6.988, 8.201, 15.505], [2.93, 1.782, 15.082], [6.826, 7.315, 20.44], [5.671, 1.089, 13.591], [5.925, 7.348, 12.09], [8.182, 2.806, 15.576], [9.032, 4.758, 15.161], [4.301, 2.626, 14.338], [5.371, 8.192, 17.536]]}, "structure_after_r2SCAN": {"cell_angstrom": [10.5, 10.5, 30.0], "elements": "Si Si O O Si O Si O Si Si O O O O O O Si O O Si O O Si O O O O O Si O O O O Si O O Si Si O O Si O Si Si O O Si Si O O O O O O Si O O O O O O O Si O O Si O Si Si O O Si O O O O O O Hf O Hf O O O Hf O O O O O O O Hf O O Hf O O O Hf O Hf Hf Hf Hf O Hf O Hf Hf O Hf O O O O O Hf O O Hf Hf O O Hf Hf O O O O O O O O O Hf Hf O O O Hf O Hf Hf Nb Dy O O O Nb O Dy Nb O Dy O O O O O O O O O Dy O Nb O", "tags": "010100001110000111011110010011111110011000011100010101100011100111101110222111122111211111221222111121221221211221212112212121111211122211211112111111111111111111111111", "positions_angstrom": [[4.026, 0.804, 6.361], [8.098, 3.916, 11.984], [7.85, 9.579, 5.515], [7.613, 6.716, 10.14], [6.425, 9.243, 6.273], [7.815, 1.216, 8.729], [9.622, 6.257, 6.19], [5.628, 2.714, 9.008], [4.736, 7.982, 11.059], [2.75, 2.474, 11.02], [1.413, 5.516, 11.908], [0.784, 2.546, 5.67], [5.471, 4.987, 5.722], [0.204, 5.222, 5.49], [9.85, 6.064, 7.809], [5.235, 7.712, 9.524], [6.959, 2.164, 9.765], [1.785, 9.854, 9.67], [6.724, 6.075, 7.782], [6.283, 6.474, 9.267], [10.433, 4.456, 9.979], [3.612, 3.697, 10.432], [0.468, 4.216, 11.494], [9.876, 7.841, 5.843], [8.093, 5.905, 5.681], [4.46, 9.535, 11.412], [2.8, 4.302, 5.61], [1.184, 4.244, 7.683], [7.409, 6.876, 11.754], [6.392, 1.353, 11.035], [1.654, 6.219, 9.323], [2.228, 1.855, 9.627], [7.845, 10.49, 12.592], [4.696, 4.0, 9.296], [5.549, 5.196, 9.923], [3.598, 0.368, 7.895], [8.024, 10.09, 8.639], [1.863, 6.711, 10.849], [3.817, 9.826, 14.046], [4.524, 2.376, 6.205], [1.084, 0.961, 5.974], [5.212, 10.276, 5.889], [9.383, 9.387, 6.085], [8.654, 9.496, 11.621], [9.656, 4.049, 12.36], [3.529, 1.449, 12.025], [1.238, 4.073, 6.071], [2.177, 0.593, 8.683], [4.113, 4.438, 7.862], [-0.027, 9.793, 14.307], [6.049, 7.687, 5.874], [3.356, 7.12, 11.286], [2.629, 0.649, 5.493], [8.014, 9.484, 10.119], [6.866, 1.262, 12.588], [6.734, 9.429, 7.875], [9.28, 9.691, 7.69], [1.032, 0.646, 7.561], [7.832, 3.381, 10.452], [1.389, 2.937, 11.743], [0.83, 7.899, 11.098], [10.432, 10.447, 5.392], [4.257, 4.004, 6.305], [7.55, 2.728, 12.978], [7.479, 5.365, 12.341], [1.061, 9.494, 11.081], [10.116, 10.132, 11.333], [0.467, 5.274, 8.703], [3.576, 10.335, 12.544], [8.512, 7.978, 12.206], [2.02, 9.881, 12.31], [6.55, 6.152, 6.188], [5.012, 10.628, 23.387], [7.478, 9.209, 22.044], [2.462, 10.752, 23.5], [10.2, 2.072, 15.355], [8.075, 6.308, 18.372], [-0.274, 2.191, 21.419], [10.022, 6.182, 19.314], [9.985, 10.78, 23.543], [9.314, 2.205, 23.19], [8.975, 7.442, 16.056], [7.728, 0.67, 15.196], [9.362, 4.123, 19.328], [9.08, 5.543, 23.057], [7.533, 9.242, 17.776], [9.963, 8.32, 18.638], [-0.245, 9.204, 21.517], [3.467, 7.025, 14.922], [-0.068, 5.407, 21.391], [2.573, 7.41, 23.428], [7.502, 5.357, 21.873], [3.56, 5.5, 19.727], [0.077, 3.868, 23.336], [7.946, 7.235, 23.518], [6.233, 10.814, 21.817], [3.885, 7.39, 19.081], [0.183, 5.629, 17.34], [4.845, 5.892, 21.359], [8.356, 8.807, 19.739], [5.041, 2.153, 21.581], [3.902, 7.107, 16.893], [3.717, 9.092, 22.938], [1.406, 3.864, 21.811], [9.652, 0.24, 15.728], [2.229, 9.119, 21.524], [1.118, 10.815, 21.894], [3.66, 4.168, 12.945], [3.768, 1.905, 23.191], [9.807, 2.05, 19.335], [1.331, 7.125, 19.732], [9.139, 8.884, 23.095], [-0.114, 7.295, 23.399], [3.34, 5.326, 17.673], [2.307, 5.657, 21.583], [8.732, 10.81, 19.681], [5.294, 2.596, 24.198], [4.883, 4.023, 17.057], [0.942, 2.424, 18.207], [8.164, 3.815, 23.899], [6.443, 7.184, 22.0], [7.32, 4.566, 19.064], [7.552, 1.725, 22.469], [2.417, 3.795, 19.933], [3.836, 5.792, 23.092], [2.5, 5.531, 14.081], [5.789, 6.156, 16.766], [7.401, 2.538, 19.681], [0.91, 6.982, 14.44], [2.993, 3.869, 23.261], [0.725, 10.215, 16.947], [3.566, 2.557, 17.624], [0.997, 4.545, 14.855], [5.065, 7.621, 23.374], [2.247, 2.001, 21.669], [1.2, 7.319, 21.829], [2.584, 1.856, 19.211], [4.795, 9.249, 21.295], [5.525, 5.148, 23.878], [2.19, 8.166, 17.042], [1.311, 9.146, 18.55], [5.84, 1.098, 17.197], [4.865, 9.098, 19.215], [6.354, 3.662, 22.959], [7.162, 1.13, 18.451], [5.753, 10.232, 15.422], [5.266, 4.521, 19.133], [8.935, 7.208, 20.804], [6.172, 10.615, 19.78], [10.145, 5.979, 15.609], [3.496, 4.23, 15.409], [1.596, 2.881, 16.133], [7.197, 7.598, 16.744], [8.794, 1.629, 17.51], [1.784, 8.963, 14.981], [3.238, 10.324, 18.958], [6.982, 3.723, 17.35], [0.953, 11.03, 19.799], [5.718, 3.184, 15.235], [6.716, 8.301, 15.15], [2.965, 1.762, 14.779], [6.485, 7.886, 19.988], [5.557, 1.171, 13.512], [5.904, 7.43, 12.035], [8.01, 2.89, 15.575], [8.81, 4.859, 15.083], [4.259, 2.818, 14.078], [5.079, 8.766, 17.147]]}, "notes_on_the_results": {"known_limit": "Where our DFT code holds a lanthanide's 4f shell in the core, it uses pslibrary's PAW files with an added f projector. That projector was set by agreement with VASP, so a repeat in VASP isn't wholly independent. "}, "run_times": ["melt and quench of 2 cells with the learned potential PET-MAD, 64 runs (168 atoms): 1,987 to 5,715 s each on 4 vCPUs (AMD EPYC, Intel Xeon).", "r²SCAN relaxation in our DFT code, 127 runs (168 atoms): 121 to 622 s each on 16 vCPUs (AMD EPYC, Intel Xeon).", "HSE06 single point in our DFT code, 4 runs (168 atoms): 424 to 1,151 s each on 16 vCPUs (AMD EPYC, Intel Xeon)."]}